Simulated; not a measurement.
{"property": "XPS core-level shifts at a defect", "host": "zinc-blende CdTe", "formula": "CdTe", "space_group": "F-43m", "defect": "Ag on a site of Cd next to Na on a site of Cd", "symbol": "Ag_Cd–Na_Cd(0)", "charge": 0, "series": ["Core-level shifts of Ag in zinc-blende CdTe", "Core-level shifts of Na in zinc-blende CdTe", "Core-level shifts of the host's atoms around a guest on a site of Cd next to Na on a site of Cd in zinc-blende CdTe"], "method": "Every value is calculated by DFT, and not measured, in the plane-wave PAW program VASP 6.6.1. The cell has 216 sites, on a lattice from r²SCAN in our DFT code, with one mean-value k-point, a cutoff of 320 eV, a finer grid for the density than usual and the PAW files Ag, Cd, Na_pv and Te_GW. The start is the lowest state of this charge in an earlier search of many sites, shapes and spins, in r²SCAN and HSE06. Its relaxation is in the meta-GGA r²SCAN, as a closed shell. That state's bonds, charges and core levels are used to choose at most three atoms, within 5.5 Å of the defect. On that structure, r²SCAN, the screened hybrid HSE06 and the GGA PBEsol give each one's binding energy as the difference of two total energies (ΔSCF), without and with a whole core hole. Its electron leaves the cell, the valence electrons relax, and the atoms and the other core electrons are held. The hole has no spin, and there is no spin–orbit coupling. Such an energy holds a constant of the PAW file, so only its shift is given, from a reference in the same supercell. Our own code aligns each cell with the perfect one by its far atoms' core levels, and takes out the potential of a charged defect's images, as Kumagai and Oba's point charges (Phys. Rev. B 89, 195205) in the crystal's calculated static permittivity. Bader charges are from critic2, with the smooth valence density summed in the whole density's basins, so they can differ from all-electron ones. The warm-ups start from neutral atoms' density, which in a charged cell draws a harmless warning from VASP's mixer (BRMIX).", "definitions": "A positive shift is to a higher binding energy. It's that between two peaks of one sample, with one Fermi level, in the limit of few defects. A defect that moves the Fermi level also moves all the peaks together, which isn't counted. A charged defect's own potential is counted, with no screening by free carriers or by a nearby defect of the other sign. The initial-state part is from the Kohn–Sham core level in the ground state, and the screening part is the rest, which is negative where the electrons screen the hole better than at the reference. The final state is the one that an SCF with a closed shell reached, and there are no satellites, widths or intensities. Few atoms lie beside a dilute defect, so a shift doesn't show that its peak could be seen. A small v is a vacancy.", "lab_check": "This method missed its lab check, whose mark was a mean miss of 25%. On 36 shifts of a host's atom with one or two known bonds changed, r²SCAN's mean miss was 0.63 eV, or 56% of the measured shifts' mean size (59% in HSE06 and 52% in PBEsol). Of the 34 that were measured at 0.3 eV or more, it gave 33 the right sign and 1 almost no shift, but it gave the smaller shift of Si–H in silicon the wrong sign. All are lines of O, C, Si, Ge or As, so no metal's line was checked, and none was measured at a lone defect in a bulk crystal. They are of the same bond at a surface, at an interface or in a film, where its strain, screening and charge differ. Our shift was too large in 13 of the 14 where our defect was charged (mostly O–H), and too small in 15 of the 22 where it was neutral. On 6 shifts between two forms of a guest, mostly in heavily doped or implanted samples, r²SCAN's mean miss was 2.55 eV (89%), with every sign right. Most of that miss is from two shifts in SiO₂ between forms of opposite charge, which it made about 2.5 times too large.", "known_error": "In our tests in r²SCAN, a cell about twice as large moved 35 shifts at 16 charged defects by a mean 0.02 eV (1.5% of their mean size) and at most 0.08, and 12 shifts at 6 neutral ones by a mean 0.04 eV (6%) and at most 0.15, at a deep defect in silicon. A cutoff of 600 eV with harder PAW files for the light elements moved 20 shifts by a mean 0.01 eV (0.7%). Like atoms' core levels in the perfect cells differ by up to 0.04 eV, and mostly by under 0.01, so a shift of under 0.1 eV means little. Searching 61 defects again, with three times the random moves, found a lower state at 7 of their 183 stable charges (4%).", "lines": [{"line": "Ag 3d", "atom": "Ag1", "which": "the defect's own Ag", "neighbours_in_r²SCAN": "3 Te at 2.70 to 2.74 Å and 1 Na at 3.19 Å", "Bader_charge_in_r²SCAN_e": 0.08, "against": "the line of Ag_Cd(-1) in the same crystal", "shift_eV": {"r²SCAN": 0.82, "HSE06": 0.84, "PBEsol": 0.72}, "agreement_between_methods": "The three methods agree on the sign. They span 0.12 eV, or 15% of their mean size.", "parts_in_r²SCAN_eV": {"initial_state": 0.73, "screening": 0.09}, "alignment_and_images_included_in_r²SCAN_eV": 0.18, "reference_sites_in_r²SCAN": [{"neighbours": "4 Te at 2.79 Å", "Bader_charge_e": 0.14}]}, {"line": "Na 1s", "atom": "Na2", "which": "the defect's own Na", "neighbours_in_r²SCAN": "6 Te at 3.09 to 3.75 Å, 1 Ag at 3.19 Å and 2 Cd at 3.37 Å", "Bader_charge_in_r²SCAN_e": 0.84, "against": "the line of Na_Cd(-1) in the same crystal", "shift_eV": {"r²SCAN": 1.27, "HSE06": 1.28, "PBEsol": 1.11}, "agreement_between_methods": "The three methods agree on the sign. They span 0.17 eV, or 14% of their mean size.", "parts_in_r²SCAN_eV": {"initial_state": 1.13, "screening": 0.14}, "alignment_and_images_included_in_r²SCAN_eV": 0.19, "reference_sites_in_r²SCAN": [{"neighbours": "4 Te at 2.95 to 2.96 Å", "Bader_charge_e": 0.81}]}, {"line": "Te 3d", "atom": "Te4", "which": "the Te whose bonds the defect changes most, or one of several such, which is on or near a site of its own, 2.4 Å from the nearest part of the defect", "neighbours_in_r²SCAN": "1 Te at 2.80 Å, 2 Cd at 2.91 Å and 1 Na at 3.09 Å", "Bader_charge_in_r²SCAN_e": -0.39, "against": "the line of Te in the perfect crystal", "note": "With the hole the lowest empty level lies only 0.15 eV in r²SCAN and 0.12 eV in PBEsol above the highest filled one, at this k-point. So some charge may have fallen towards that hole, or another final state may lie close by, and this shift is less sure.", "shift_eV": {"r²SCAN": 0.55, "HSE06": 0.61, "PBEsol": 0.44}, "agreement_between_methods": "The three methods agree on the sign. They span 0.17 eV, or 32% of their mean size.", "parts_in_r²SCAN_eV": {"initial_state": 0.56, "screening": -0.01}, "alignment_and_images_included_in_r²SCAN_eV": 0.0, "reference_sites_in_r²SCAN": [{"neighbours": "4 Cd at 2.84 Å", "Bader_charge_e": -0.61}]}], "structure_in_r²SCAN": {"shape": "One Ag lies 0.71 Å from a 4-fold site of Cd, with 3 Te at 2.70 to 2.74 Å and 1 Na at 3.19 Å. One Na lies between the sites, with 6 Te at 3.09 to 3.75 Å, 1 Ag at 3.19 Å and 2 Cd at 3.37 Å. A 4-fold site of Cd is empty, 5.22 Å from the Ag and 2.38 Å from the Na. Those two atoms are 3.19 Å apart. Of the host's other atoms, these have drawn together: Te–Te from 4.64 to 2.80 Å. Of the host's other atoms, these have drawn apart: Cd–Te from 2.84 to 4.31 Å.", "largest_force_eV_per_Å": 0.02, "triplet_above_the_closed_shell_at_this_structure_and_k_point_eV": 1.5, "nearest_and_most_shifted_atoms": {"columns": "atom, x, y and z (Å from the defect's middle), Bader charge (e), and initial-state shift (eV; Ag 3d, Cd 3d, Na 1s and Te 3d) from its own site in the perfect crystal, or for one of the defect's own atoms from its reference", "rows": ["Ag1 -0.095 -1.961 1.961 +0.08 +0.73", "Na2 0.605 0.239 -0.239 +0.84 +1.13", "Te3 -2.224 2.691 -2.690 -0.28 +0.59", "Te4 -2.415 0.718 -0.717 -0.39 +0.56", "Te5 -2.167 -3.189 3.189 -0.55 -0.16", "Te6 1.161 -3.129 -0.173 -0.61 -0.12", "Te7 1.161 0.173 3.128 -0.61 -0.12", "Te8 1.103 3.301 -0.118 -0.67 -0.46", "Te9 1.103 0.118 -3.301 -0.67 -0.46", "Cd10 2.866 1.934 1.598 +0.56 -0.09", "Cd11 2.866 -1.598 -1.934 +0.56 -0.09", "Te12 4.346 0.088 -0.088 -0.65 -0.06", "Cd13 2.734 -1.504 4.788 +0.61 -0.06", "Cd14 2.735 -4.788 1.505 +0.61 -0.06", "Cd15 -0.557 -4.828 4.829 +0.60 -0.08", "Cd16 -3.837 1.614 -4.828 +0.59 +0.03", "Cd17 -0.085 5.334 -5.334 +0.58 +0.43", "Te18 1.188 3.271 -6.652 -0.59 +0.13", "Te19 1.188 6.653 -3.271 -0.59 +0.13"]}, "references": {"Ag_Cd(-1)": "One Ag lies on a 4-fold site of Cd, with 4 Te at 2.79 Å.", "Na_Cd(-1)": "One Na lies on a 4-fold site of Cd, with 4 Te at 2.95 to 2.96 Å."}, "primitive_cell_Å": ["3.2787 -3.2787 0.0000", "-3.2787 0.0000 -3.2787", "3.2787 3.2787 0.0000"], "supercell_matrix": [[-3, -6, -3], [-3, 0, 3], [-3, 0, -3]], "nearest_image_Å": 19.7}, "run_times": ["r²SCAN relaxation in VASP, with core levels and a triplet's single point, 3 runs (216 atoms): 3,757 to 4,806 s each on 16 vCPUs (AMD EPYC, Intel Xeon).", "r²SCAN relaxation of the perfect cell in VASP, with core levels (216 atoms): 1,963 s on 16 vCPUs (AMD EPYC).", "r²SCAN single point in VASP, and its Bader charges in critic2, 4 runs (216 atoms): 1,507 to 2,665 s each on 16 vCPUs (AMD EPYC, Intel Xeon).", "r²SCAN single points without a core hole and with each, in VASP, from a semilocal warm-up, 4 runs (216 atoms): 1,756 to 7,244 s each on 16 vCPUs (AMD EPYC, Intel Xeon).", "HSE06 single point without a core hole, in VASP, from a semilocal warm-up, 4 runs (216 atoms): 4,438 to 6,237 s each on 16 vCPUs (AMD EPYC, Intel Xeon).", "HSE06 single point with a core hole, in VASP, from a semilocal warm-up, 6 runs (216 atoms): 5,416 to 10,083 s each on 16 vCPUs (AMD EPYC, Intel Xeon).", "PBEsol single points without a core hole and with each, in VASP, from a semilocal warm-up, 4 runs (216 atoms): 1,482 to 2,509 s each on 16 vCPUs (AMD EPYC, Intel Xeon).", "PBEsol single point without a core hole, in VASP, from a semilocal warm-up (216 atoms): 635 s on 16 vCPUs (Intel Xeon)."]}